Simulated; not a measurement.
{"formula": "CuAgSn", "space_group": "F-43m", "property": "Bader charges", "method": {"name": "r²SCAN, with Bader's analysis of the density", "program": "our DFT code", "known_error": "In our tests on over 100 crystals, our DFT code's and VASP's mean charges of an element differed by 0.01 e in the median, and by about 0.3 e at most, in perchlorates, where our DFT code's match a calculation with all the electrons."}, "notes": ["A Bader charge is not an oxidation state: in a salt it's usually smaller, and in an alloy it also counts how the atoms share the space.", "Our own script averages the atoms' charges, and gives any maximum of the density on a bond between two like atoms of a non-metal or metalloid to those atoms.", "Electrons between the atoms, as in an electride, count as an atom's unless the density has a maximum there.", "The values leave out spin–orbit coupling.", "The remaining notes are on the crystal's structure and ground state.", "r²SCAN puts grey tin, the reference for Sn, about 0.1 eV per atom too far below white tin, the metal (against the real difference in Mehl et al., arXiv:2010.07168). So a metal's formation energy can be about 0.1 eV too high for each Sn atom, as our fit to measured intermetallics also finds, with a wide scatter. That changes its energy above the hull only where elemental Sn is a competing phase."], "values": {"mean_charges_e": {"Cu": -0.18, "Ag": -0.14, "Sn": 0.32}, "mean_basin_volumes_Å3": {"Cu": 14.2, "Ag": 20.2, "Sn": 23.0}}, "structure": {"cell": {"a": 6.124}, "sites": [["Cu", "4a", 0, 0, 0], ["Ag", "4c", 0.25, 0.25, 0.25], ["Sn", "4d", 0.75, 0.75, 0.75]], "relaxed_in": "r²SCAN", "starting_structure": "a calculated one from the Open Quantum Materials Database"}, "ground_state": {"method": "r²SCAN", "program": "our DFT code", "energy_above_hull_meV_per_atom": 86, "magnetic_order": "none"}, "run_times": {"this_property": ["Our DFT code, r²SCAN single point with Bader charges (3 atoms, 15×15×15 k-mesh): 13 s on 4 vCPUs (AMD EPYC)."]}}